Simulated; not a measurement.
{"formula": "HfPt", "space_group": "Pnma", "property": "Bader charges", "method": {"name": "r²SCAN, with Bader's analysis of the density", "program": "our DFT code", "known_error": "In our tests on over 100 crystals, our DFT code's and VASP's mean charges of an element differed by 0.01 e in the median, and by about 0.3 e at most, in perchlorates, where our DFT code's match a calculation with all the electrons."}, "notes": ["A Bader charge is not an oxidation state: in a salt it's usually smaller, and in an alloy it also counts how the atoms share the space.", "Our own script averages the atoms' charges, and gives any maximum of the density on a bond between two like atoms of a non-metal or metalloid to those atoms.", "Electrons between the atoms, as in an electride, count as an atom's unless the density has a maximum there.", "The values leave out spin–orbit coupling."], "structure": {"cell": {"a": 6.302, "b": 4.362, "c": 5.424}, "sites": [["Hf", "4c", 0.1764, 0.25, 0.1441], ["Pt", "4c", 0.045, 0.25, 0.6631]], "relaxed_in": "r²SCAN", "starting_structure": "a calculated one from the Alexandria database"}, "values": {"mean_charges_e": {"Hf": 1.84, "Pt": -1.84}, "mean_basin_volumes_Å3": {"Hf": 13.2, "Pt": 24.1}}, "ground_state": {"method": "r²SCAN", "program": "our DFT code", "energy_above_hull_meV_per_atom": 20, "magnetic_order": "none"}, "notes_on_the_results": {"notes": ["The remaining notes are on the crystal's structure and ground state.", "The crystal lies 20 meV per atom above another structure of this formula, one from the Materials Project in space group Cmcm."]}, "run_times": {"this_property": ["Our DFT code, r²SCAN single point with Bader charges (8 atoms, 588 k-points): 63 s on 4 vCPUs (Intel Xeon)."]}}